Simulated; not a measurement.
{"formula": "C10H28Cl2N2O2S2", "space_group": "P-1", "property": "electric field gradients and quadrupole couplings", "method": {"name": "r²SCAN+rVV10", "program": "dft", "known_error": "In our tests on 74 crystals, 83 quadrupole couplings of various elements lay typically 10% from the measured ones, and within 25% four times in five, though small ones can be far off."}, "notes": ["The gradients are for atoms at rest. Vzz is the tensor's principal value of largest size. A coupling is the size of eQVzz/h, for the isotope's tabulated quadrupole moment Q (Stone, IAEA, INDC(NDS)-0833, 2021). A site's number counts its element's sites in the structure's order.", "Our tests had no ²H, and no ¹⁴N in a molecule. Where water or a CH₃, NH₃ or NH₄ group turns, a measured coupling is an average, and can be far smaller.", "The remaining notes are on the crystal's structure and ground state.", "In a crystal of molecules, the gap in r²SCAN+rVV10 was typically 35 to 45% narrower than by G₀W₀ in our tests."], "structure": {"cell": {"a": 5.778, "b": 7.952, "c": 9.388, "alpha": 90.21, "beta": 78.66, "gamma": 75.34}, "sites": [["C", "2i", 0.0743, 0.3189, 0.4511], ["C", "2i", 0.1103, 0.5519, 0.6165], ["C", "2i", 0.1182, 0.7222, -0.0006], ["C", "2i", 0.2516, 0.4039, 0.5045], ["C", "2i", 0.4197, 0.7337, 0.1822], ["H", "2i", 0.0144, 0.5001, 0.7121], ["H", "2i", -0.032, 0.7938, 0.0849], ["H", "2i", 0.0213, 0.7381, 0.4573], ["H", "2i", 0.0741, 0.7494, 0.8931], ["H", "2i", 0.0869, 0.1012, 0.3266], ["H", "2i", 0.1667, 0.5827, 0.0158], ["H", "2i", 0.234, 0.6183, 0.6532], ["H", "2i", 0.2923, 0.2143, 0.2481], ["H", "2i", 0.2518, 0.7949, 0.2603], ["H", "2i", 0.3476, 0.0899, 0.3868], ["H", "2i", 0.3552, 0.4547, 0.4116], ["H", "2i", 0.3825, 0.3064, 0.5505], ["H", "2i", 0.4278, 0.2221, 0.7931], ["H", "2i", 0.455, 0.592, 0.1784], ["O", "2i", 0.4093, 0.3092, 0.1005], ["N", "2i", 0.2098, 0.1703, 0.3456], ["S", "2i", 0.3759, 0.8058, 1.0063], ["Cl", "2i", 0.2202, 0.993, 0.6748]], "relaxed_in": "r²SCAN+rVV10", "starting_structure": "a measured one from the Crystallography Open Database"}, "values": {"sites": {"C1": {"Vzz_1e21_V_per_m2": 3.54, "asymmetry": 0.17}, "C2": {"Vzz_1e21_V_per_m2": -0.68, "asymmetry": 0.47}, "C3": {"Vzz_1e21_V_per_m2": 2.26, "asymmetry": 0.02}, "C4": {"Vzz_1e21_V_per_m2": -0.66, "asymmetry": 0.48}, "C5": {"Vzz_1e21_V_per_m2": 2.15, "asymmetry": 0.15}, "H1": {"Vzz_1e21_V_per_m2": 2.67, "asymmetry": 0.02, "isotope": "2H", "quadrupole_coupling_size_MHz": 0.184, "highest_NQR_line_MHz": 0.139}, "H2": {"Vzz_1e21_V_per_m2": 2.66, "asymmetry": 0.03, "isotope": "2H", "quadrupole_coupling_size_MHz": 0.184, "highest_NQR_line_MHz": 0.14}, "H3": {"Vzz_1e21_V_per_m2": 2.65, "asymmetry": 0.07, "isotope": "2H", "quadrupole_coupling_size_MHz": 0.183, "highest_NQR_line_MHz": 0.141}, "H4": {"Vzz_1e21_V_per_m2": 2.85, "asymmetry": 0.02, "isotope": "2H", "quadrupole_coupling_size_MHz": 0.197, "highest_NQR_line_MHz": 0.149}, "H5": {"Vzz_1e21_V_per_m2": 2.5, "asymmetry": 0.04, "isotope": "2H", "quadrupole_coupling_size_MHz": 0.173, "highest_NQR_line_MHz": 0.131}, "H6": {"Vzz_1e21_V_per_m2": 2.69, "asymmetry": 0.02, "isotope": "2H", "quadrupole_coupling_size_MHz": 0.186, "highest_NQR_line_MHz": 0.14}, "H7": {"Vzz_1e21_V_per_m2": 2.69, "asymmetry": 0.02, "isotope": "2H", "quadrupole_coupling_size_MHz": 0.186, "highest_NQR_line_MHz": 0.141}, "H8": {"Vzz_1e21_V_per_m2": 2.16, "asymmetry": 0.06, "isotope": "2H", "quadrupole_coupling_size_MHz": 0.149, "highest_NQR_line_MHz": 0.114}, "H9": {"Vzz_1e21_V_per_m2": 2.7, "asymmetry": 0.02, "isotope": "2H", "quadrupole_coupling_size_MHz": 0.187, "highest_NQR_line_MHz": 0.141}, "H10": {"Vzz_1e21_V_per_m2": 2.98, "asymmetry": 0.07, "isotope": "2H", "quadrupole_coupling_size_MHz": 0.206, "highest_NQR_line_MHz": 0.158}, "H11": {"Vzz_1e21_V_per_m2": 2.71, "asymmetry": 0.02, "isotope": "2H", "quadrupole_coupling_size_MHz": 0.187, "highest_NQR_line_MHz": 0.141}, "H12": {"Vzz_1e21_V_per_m2": 2.72, "asymmetry": 0.04, "isotope": "2H", "quadrupole_coupling_size_MHz": 0.188, "highest_NQR_line_MHz": 0.143}, "H13": {"Vzz_1e21_V_per_m2": 2.69, "asymmetry": 0.04, "isotope": "2H", "quadrupole_coupling_size_MHz": 0.186, "highest_NQR_line_MHz": 0.141}, "H14": {"Vzz_1e21_V_per_m2": 2.67, "asymmetry": 0.03, "isotope": "2H", "quadrupole_coupling_size_MHz": 0.185, "highest_NQR_line_MHz": 0.14}, "O": {"Vzz_1e21_V_per_m2": 16.7, "asymmetry": 0.14, "isotope": "17O", "quadrupole_coupling_size_MHz": 10.3, "highest_NQR_line_MHz": 3.09}, "N": {"Vzz_1e21_V_per_m2": 2.14, "asymmetry": 0.5, "isotope": "14N", "quadrupole_coupling_size_MHz": 1.06, "highest_NQR_line_MHz": 0.926}, "S": {"Vzz_1e21_V_per_m2": -20.0, "asymmetry": 0.35, "isotope": "33S", "quadrupole_coupling_size_MHz": 33.6, "highest_NQR_line_MHz": 17.2}, "Cl": {"Vzz_1e21_V_per_m2": 2.72, "asymmetry": 0.45, "Vzz_axis": "towards a neighbouring H", "isotope": "35Cl", "quadrupole_coupling_size_MHz": 5.37, "highest_NQR_line_MHz": 2.77}}}, "ground_state": {"method": "r²SCAN+rVV10", "program": "dft", "energy_above_hull_meV_per_atom": 99, "magnetic_order": "none"}, "notes_on_the_results": {"notes": ["By Löwdin's projections, Cl's p orbital along the axis of Vzz holds 1.86 electrons, and the two across it 1.94 each on average. These counts move charge from anions to cations, so they compare only between sites with like neighbours, and to about 0.03 electron. In our tests an imbalance of under 0.2 electron followed the gradient poorly.", "The remaining notes are on the crystal's structure and ground state.", "Its volume ends 7% smaller than in the measured structure from which it began. The calculation leaves out thermal and zero-point expansion."]}, "run_times": {"this_property": ["r²SCAN+rVV10 single point with electric field gradients (46 atoms, 96 k-points): 18 s on 16 vCPUs (Intel Xeon).", "r²SCAN+rVV10 single point (46 atoms, 96 k-points): 32 s on 16 vCPUs (Intel Xeon).", "Together these used 13 vCPU-minutes."]}}